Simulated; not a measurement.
{"formula": "Mg2GaSbN4", "space_group": "Pmn2_1", "property": "orbital make-up of the electronic states", "method": {"name": "r²SCAN, with Löwdin's projections of the states", "program": "our DFT code", "known_error": "In our tests on 61 crystals, our DFT code and VASP agreed within 0.05 eV on a centre and 1 point on a share nine times in ten, but another choice of orbitals often changes a share by 10 to 60% of itself, and typically moves a centre by 0.1 eV, or by 0.3 for an early metal's d and 0.7 for a metal's p."}, "notes": ["Our DFT code projects the states on free atoms' orbitals, made orthogonal by Löwdin's method, and our own script averages over energy, so counts and shares are approximate.", "A shell's centre is the mean energy of the middle 80% of its filled states, over all its element's atoms, and its marks are the means around their 10% and 90% points. Its count includes its share of the bonds, so a formally empty shell has one too.", "What a shell has below the lowest energy that is counted, as in the 2s bands of N, O and F, is left out, so its count can be short.", "Energies are from the valence-band top, and states are counted down to −12 eV, or −17 for Ga 4s and Sb 5s. A shell may have gaps between its marks, so its centre is a mean and needn't be a level. Weight in a distant band can pull a mark far out, and the centre too.", "The shares of the highest filled and the lowest empty state are means over any states that are degenerate with them. Those within 0.3 eV can differ, since a flatter band nearby can outweigh that state.", "These states are calculated without spin–orbit coupling, which would split Sb 5p.", "The remaining notes are on the crystal's structure and ground state.", "The gap in r²SCAN is typically 20 to 30% too narrow, by our tests."], "caution": "Some of these results are doubtful; see the notes after them.", "values": {"filled_shells": {"Ga 4s": {"electrons_per_atom": 0.8, "centre_eV": -7.75, "lower_mark_eV": -14.9, "upper_mark_eV": -3.7}, "Ga 4p": {"electrons_per_atom": 1.0, "centre_eV": -3.11, "lower_mark_eV": -5.8, "upper_mark_eV": -1.4}, "Sb 5s": {"electrons_per_atom": 1.1, "centre_eV": -10.34, "lower_mark_eV": -15.8, "upper_mark_eV": -6.3}, "Sb 5p": {"electrons_per_atom": 1.4, "centre_eV": -3.73, "lower_mark_eV": -5.3, "upper_mark_eV": -2.1}, "N 2p": {"electrons_per_atom": 4.6, "centre_eV": -2.09, "lower_mark_eV": -5.1, "upper_mark_eV": -0.5}}, "shares_within_0.3_eV_of_the_valence_band_top_percent": {"N 2p": 96, "the rest": 3}, "shares_within_0.3_eV_of_the_conduction_band_bottom_percent": {"N 2p": 18, "Sb 5s": 14, "Ga 4s": 9, "Ga 4p": 1, "Sb 5p": 1, "the rest": 56}, "shares_of_the_highest_filled_state_percent": {"N 2p": 97, "the rest": 3}, "shares_of_the_lowest_empty_state_percent": {"Sb 5s": 14, "N 2p": 12, "Ga 4s": 10, "Sb 5p": 1, "Ga 4p": 1, "the rest": 63}}, "structure": {"cell": {"a": 6.55, "b": 5.872, "c": 5.339}, "sites": [["Mg", "4b", 0.2497, 0.1658, 0], ["Ga", "2a", 0, 0.3377, 0.4948], ["Sb", "2a", 0, 0.6579, 0.9945], ["N", "2a", 0, 0.3436, 0.1298], ["N", "2a", 0, 0.6499, 0.6211], ["N", "4b", 0.2482, 0.1757, 0.6062]], "relaxed_in": "r²SCAN", "starting_structure": "a calculated one from the Alexandria database"}, "ground_state": {"method": "r²SCAN", "program": "our DFT code", "energy_above_hull_meV_per_atom": 3, "magnetic_order": "none"}, "notes_on_the_results": {"notes": ["The rest of the states lies in shells that aren't named, such as most elements' outer s, or in no orbital, as between the atoms. At the conduction-band bottom it is so large that the named shells are a poor description. Most metals' empty p shells aren't projected on, so their neighbours' counts and shares take in part of that weight."]}, "run_times": {"this_property": ["Our DFT code, r²SCAN single point with density of states (16 atoms, 100 k-points, 990-point k-mesh for the density of states): 30 s on 16 vCPUs (AMD EPYC)."]}}